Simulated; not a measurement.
{"material": "amorphous Hf₅₀Lu₃₀La₁₂Si₈ oxide", "family": "amorphous high-κ oxides", "design": {"base": "Hf", "second": "Lu", "second_percent": 30, "third": "Si", "third_percent": 8, "fourth": "La", "fourth_percent": 12, "nitrogen": 0}, "nominal_atomic_percent": {"Hf": 17.92, "La": 4.3, "Lu": 10.75, "O": 64.16, "Si": 2.87}, "method": "One cell of this glass, which learned potentials quenched from the melt and DFT then relaxed. One cell's values scatter about the glass's. Springs kept the hot anions from pairing. So fast a quench leaves more disorder than a real glass has, and the composition may really crystallise or unmix. VASP then calculated the cells in r²SCAN+rVV10 at one k-point, without spin. A learned potential proposes how the ions follow a strain or a field, and directions in which it slides are pinned. That can leave one cell's modulus a fifth too high. The moduli are Voigt's averages, an upper bound. Neighbours are counted within 1.32 times the cation's usual distance to its three nearest anions, and their means are over the cations. The mean bond length averages each kind of bond's median. The formation energy is from the elements' crystals and molecules, with no correction. The electrons' responses are plain r²SCAN's. The spectrum is of independent electrons on a finer mesh, with the empty bands raised by HSE06's shift. Tauc's line is fitted where α is 30,000 to 200,000 per cm, and no gap is given where it ends well below the cells' lowest transitions. The index is at 633 nm, from ε∞ in a finite field, with that spectrum's dispersion.", "check_against_measurements": {"summary": "Against measurements on dense films and bulk glasses of oxides and oxynitrides, this method's mean error, and its root-mean-square error in a change, were: density 1% low and 5% (45 cases); Young's modulus 18% low and 21% (29 cases); index 1% high and 3% (34 cases); dielectric constant κ 3% low and 37% (76 cases); Tauc gap 13% low and 23% (31 cases, and 1 with no value). Over amorphous materials of all sorts, they were 1% high and 2% for 50 bond lengths, and 1% high and 13% for 53 coordination numbers. No formation energy or thermal conductivity was compared.", "properties": {"density": {"bar": "met", "least_change_taken_as_resolved": "12%"}, "Young's modulus": {"bar": "missed, with an error in a change of 21% (23% among films), against a bar of 11% and 64% for predicting no change", "least_change_taken_as_resolved": "26%"}, "refractive index": {"bar": "missed, with an error in a change of 4.1% among films, against a bar of 3.5% and 19% for predicting no change", "least_change_taken_as_resolved": "7%"}, "dielectric constant κ": {"bar": "missed, with an error in a change of 37% (45% among films), against a bar of 15% and 90% for predicting no change", "least_change_taken_as_resolved": "57%"}, "Tauc gap": {"bar": "missed, with an error in a change of 23%, against a bar of 9% and 39% for predicting no change", "least_change_taken_as_resolved": "26%"}, "mean bond length": {"bar": "missed, with an error in a change of 2.7% among films, against a bar of 2% and 22% for predicting no change", "least_change_taken_as_resolved": "4%"}, "mean coordination number": {"bar": "missed, with an error in a change of 13% (15% among films), against a bar of 10% and 69% for predicting no change", "least_change_taken_as_resolved": "17%"}}}, "atoms_in_the_cell": {"Hf": 18, "La": 4, "Lu": 10, "O": 63, "Si": 3}, "density_g_per_cm3": 8.203, "youngs_modulus_gpa": 116.129, "mean_coordination": 6.029, "mean_bond_length_angstrom": 2.167, "formation_energy_ev_per_atom": -3.703, "static_dielectric_constant": 16.445, "refractive_index": 1.976, "tauc_gap_ev": 5.856, "bulk_modulus_gpa": 112.74, "shear_modulus_gpa": 43.712, "electronic_dielectric_constant": 3.805, "hse06_gap_between_levels_at_gamma_ev": 5.573, "failures": [], "structure_from_the_learned_potential": {"cubic_cell_side_angstrom": 11.039, "positions_angstrom": {"Hf": [[2.344, 10.754, 6.554], [3.484, 5.389, 5.586], [8.207, 4.809, 10.403], [2.318, 1.988, 4.13], [1.262, 7.681, 7.509], [7.849, 7.841, 0.973], [7.668, 5.93, 3.718], [0.305, 5.064, 10.748], [10.326, 10.398, 7.843], [5.371, 5.456, 0.823], [3.838, 10.154, 9.406], [10.804, 0.042, 3.271], [2.667, 10.825, 1.435], [5.671, 6.959, 8.902], [0.632, 2.668, 7.344], [2.509, 5.162, 2.26], [2.981, 4.425, 9.123], [5.261, 8.115, 5.911]], "La": [[9.779, 3.425, 2.688], [10.697, 7.106, 2.485], [8.794, 7.297, 7.951], [5.55, 1.901, 10.841]], "Lu": [[6.811, 4.655, 6.663], [2.011, 8.625, 4.368], [8.468, 9.086, 4.748], [0.12, 9.247, 10.814], [4.368, 2.325, 6.868], [5.045, 8.236, 2.786], [9.533, 1.542, 10.747], [7.59, 0.06, 2.095], [2.803, 7.278, 10.679], [5.464, 2.939, 3.492]], "O": [[7.165, 6.572, 5.489], [4.42, 4.152, 2.014], [2.323, 9.403, 10.859], [1.887, 6.307, 8.916], [0.854, 0.612, 7.729], [3.296, 9.41, 2.657], [10.763, 8.581, 8.729], [2.552, 9.157, 8.165], [8.847, 10.903, 3.859], [7.44, 3.942, 3.66], [2.193, 1.91, 6.234], [9.742, 5.49, 4.264], [0.689, 7.045, 0.27], [2.827, 1.584, 2.272], [10.916, 9.079, 3.806], [8.467, 7.701, 3.121], [0.235, 4.065, 5.971], [6.302, 9.046, 4.494], [10.65, 6.671, 6.544], [6.834, 6.597, 10.701], [6.123, 1.477, 2.11], [2.332, 4.801, 0.093], [9.867, 3.638, 0.163], [7.875, 8.958, 9.897], [9.805, 5.783, 9.583], [10.427, 10.964, 9.812], [3.842, 0.379, 7.756], [5.81, 10.786, 9.469], [6.567, 9.243, 1.593], [7.134, 5.463, 8.608], [6.891, 2.427, 7.108], [2.882, 4.169, 7.127], [4.35, 2.995, 9.053], [9.494, 1.23, 1.792], [4.426, 5.676, 9.987], [8.806, 5.848, 1.214], [7.705, 0.401, 10.965], [3.815, 6.704, 1.451], [0.752, 9.41, 6.418], [1.691, 10.995, 4.441], [8.147, 2.752, 9.412], [8.143, 0.278, 8.417], [9.018, 9.326, 6.744], [1.842, 6.777, 3.214], [2.654, 4.138, 4.06], [6.352, 6.517, 2.256], [4.791, 6.283, 7.14], [3.686, 0.507, 10.88], [9.562, 8.795, 1.039], [0.229, 1.992, 3.757], [8.89, 4.823, 6.69], [6.374, 8.305, 7.595], [4.26, 1.681, 4.745], [1.0, 3.581, 9.126], [0.681, 10.674, 1.515], [6.644, 3.954, 0.365], [2.224, 6.95, 5.944], [5.11, 4.08, 5.495], [4.486, 6.87, 4.465], [3.665, 9.349, 5.694], [4.589, 8.332, 9.906], [9.698, 1.926, 7.408], [0.524, 4.773, 1.851]], "Si": [[7.366, 10.462, 9.662], [8.16, 1.933, 7.979], [10.189, 5.25, 5.861]]}}, "structure_relaxed_by_dft": {"cubic_cell_side_angstrom": 11.02, "positions_angstrom": {"Hf": [[2.349, 10.743, 6.54], [3.479, 5.374, 5.584], [8.173, 4.788, 10.364], [2.293, 2.0, 4.135], [1.271, 7.659, 7.514], [7.831, 7.82, 0.959], [7.637, 5.935, 3.728], [0.268, 5.044, 10.752], [10.346, 10.327, 7.819], [5.356, 5.441, 0.823], [3.841, 10.142, 9.395], [10.781, 0.057, 3.267], [2.677, 10.824, 1.437], [5.651, 6.925, 8.881], [0.647, 2.694, 7.331], [2.49, 5.143, 2.262], [2.959, 4.408, 9.133], [5.288, 8.09, 5.895]], "La": [[9.711, 3.403, 2.691], [10.657, 7.094, 2.477], [8.785, 7.258, 7.925], [5.615, 1.895, 10.785]], "Lu": [[6.788, 4.645, 6.636], [1.987, 8.608, 4.39], [8.51, 9.071, 4.736], [0.119, 9.231, 10.827], [4.37, 2.322, 6.867], [5.018, 8.219, 2.779], [9.548, 1.524, 10.705], [7.597, 0.004, 2.082], [2.794, 7.264, 10.678], [5.438, 2.915, 3.463]], "O": [[7.139, 6.587, 5.502], [4.389, 4.133, 1.995], [2.333, 9.407, 10.853], [1.928, 6.301, 8.89], [0.809, 0.643, 7.636], [3.272, 9.412, 2.678], [10.753, 8.529, 8.725], [2.517, 9.171, 8.167], [8.826, 10.927, 3.89], [7.413, 3.948, 3.668], [2.211, 1.92, 6.225], [9.707, 5.499, 4.242], [0.654, 7.05, 0.266], [2.79, 1.612, 2.264], [10.842, 9.065, 3.83], [8.425, 7.685, 3.095], [0.252, 4.072, 5.932], [6.31, 9.032, 4.474], [10.654, 6.674, 6.504], [6.803, 6.575, 10.675], [6.148, 1.466, 2.074], [2.306, 4.817, 0.11], [9.822, 3.624, 0.169], [7.906, 8.912, 9.845], [9.776, 5.757, 9.556], [10.486, 10.947, 9.766], [3.82, 0.398, 7.767], [5.827, 10.735, 9.396], [6.516, 9.206, 1.548], [7.117, 5.428, 8.593], [6.868, 2.416, 7.097], [2.861, 4.161, 7.134], [4.353, 2.996, 9.054], [9.5, 1.206, 1.784], [4.413, 5.648, 9.98], [8.818, 5.864, 1.179], [7.721, 0.353, 10.928], [3.813, 6.691, 1.469], [0.76, 9.382, 6.401], [1.655, 10.982, 4.446], [8.065, 2.731, 9.428], [8.18, 0.287, 8.395], [8.998, 9.302, 6.75], [1.829, 6.766, 3.205], [2.647, 4.131, 4.064], [6.354, 6.498, 2.238], [4.799, 6.243, 7.115], [3.753, 0.499, 10.893], [9.5, 8.873, 1.08], [0.209, 2.006, 3.761], [8.877, 4.844, 6.663], [6.372, 8.279, 7.592], [4.238, 1.645, 4.723], [0.984, 3.575, 9.139], [0.69, 10.661, 1.519], [6.651, 3.951, 0.409], [2.238, 6.937, 5.945], [5.087, 4.049, 5.471], [4.482, 6.844, 4.452], [3.67, 9.319, 5.704], [4.567, 8.303, 9.86], [9.676, 2.06, 7.42], [0.5, 4.755, 1.862]], "Si": [[7.381, 10.417, 9.61], [8.148, 1.946, 7.973], [10.182, 5.253, 5.831]]}}, "run_times": ["melt and quench on the learned potential PET-MAD-S 1.6 (with VASP's single points, to correct its pressure), 6 runs (98 to 103 atoms): 8,924 to 11,281 s each on 4 vCPUs (AMD EPYC).", "r²SCAN+rVV10 relaxation in VASP, 6 runs (98 to 103 atoms): 1,290 to 4,189 s each on 16 vCPUs (AMD EPYC).", "r²SCAN response to a field in VASP, 4 runs (98 to 103 atoms): 3,430 to 5,725 s each on 16 vCPUs (AMD EPYC).", "r²SCAN+rVV10 force constants in VASP, 4 runs (98 to 103 atoms): 1,913 to 2,663 s each on 16 vCPUs (AMD EPYC).", "r²SCAN+rVV10 elastic constants in VASP, 6 runs (98 to 103 atoms): 1,036 to 13,062 s each on 16 vCPUs (AMD EPYC, Intel Xeon).", "HSE06 levels in VASP, 4 runs (98 to 103 atoms): 475 to 614 s each on 16 vCPUs (AMD EPYC).", "r²SCAN optical spectrum in VASP, 4 runs (98 to 103 atoms): 771 to 1,232 s each on 16 vCPUs (AMD EPYC, Intel Xeon)."]}